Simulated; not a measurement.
{"formula": "Sc6MgAl2", "space_group": "P4_2/mnm", "property": "magnetic ground state among collinear orders", "method": {"name": "r²SCAN", "program": "dft", "known_error": "On metals with no moment on V to Ni or in an f shell in our tests, it told rightly whether a magnet has a net moment or is an antiferromagnet in 4 of 7, gave moments to 7 of 18 that have no magnetic order, and made weak magnets' moments several times too large. Its competing phases and elements may have used any of our builds. Put on one zero, their energies agreed within 0.13 meV per atom in nine of ten, but about one magnetic run in fifty ended in another state."}, "notes": ["The moments are spins alone, and a site's is that within a sphere whose radius is about 0.4 of its atom's shortest bond.", "A label such as Sc1 counts that element's sites, in the structure's order.", "The polarisation is averaged over about 0.1 eV."], "caution": "Some of these results are doubtful; see the notes after them.", "structure": {"cell": {"a": 9.334, "c": 4.544}, "sites": [["Sc", "4f", 0.3482, 0.3482, 0], ["Sc", "8i", 0.0026, 0.3261, 0], ["Mg", "2a", 0, 0, 0], ["Al", "4g", 0.3216, 0.6784, 0]], "relaxed_in": "r²SCAN", "starting_structure": "a calculated one from the Alexandria database"}, "values": {"magnetic_order": "ferromagnetic", "kind_of_order_is_decided_in_this_method": true, "net_moment_μB_per_formula_unit": 2.64, "magnetisation_T": 0.16, "site_moments_μB": {"Sc1": 0.26, "Sc2": 0.29}, "spin_polarisation_at_fermi_level_percent": 20, "list_of_orders": [{"order": "parallel spins", "energy_meV_per_magnetic_atom": 0}, {"order": "spins opposed in half of the Sc2–Sc2 pairs at 3.23 Å and none at 3.25 Å (0.3 μB on only 2/3 of the Sc)", "energy_meV_per_magnetic_atom": 5.8}, {"order": "spins opposed in none of the Sc1–Sc2 pairs at 3.14 Å and all of the Sc2–Sc2 pairs at 3.25 Å (0.3 μB on only 2/3 of the Sc)", "energy_meV_per_magnetic_atom": 6.9}]}, "ground_state": {"method": "r²SCAN", "program": "dft", "energy_above_hull_meV_per_atom": 86}, "notes_on_the_results": {"notes": ["By their coarse meshes of k-points, the list's energies can be several meV off.", "DFT often gives a metal weak moments that the real one lacks, so this one's may not be real.", "This is the lowest state found from 15 collinear starts. The list's distances and energies, per Sc, are from rougher runs with fewer k-points, on the structure relaxed from parallel spins. With the two compared states relaxed and with the full k-points, the best other state (spins opposed in none of the Sc1–Sc2 pairs at 3.14 Å and all of Sc2–Sc2 at 3.25 Å) lies 4.4 meV per Sc higher. The list leaves out further states, from +10.0 up."]}}